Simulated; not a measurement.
{"formula": "Ti2VO6", "space_group": "P4_2/mnm", "property": "magnetic ground state among collinear orders", "method": {"name": "r²SCAN+U (U = 1.4 eV on Ti and 1 eV on V)", "program": "dft", "known_error": "On oxides and halides with a U in our tests, it told rightly whether a magnet has a net moment or is an antiferromagnet in 158 of 184, missed measured ordered moments by 0.3 μB on average, and gave an order to 10 of 11 that really have none."}, "notes": ["The moments are spins alone, and a site's is that within a sphere whose radius is about 0.4 of its atom's shortest bond.", "A U can give moments to a compound with one d electron that really has none, as it does the metal SrVO₃, and VO₂, whose ions really pair."], "caution": "Some of these results are doubtful; see the notes after them.", "values": {"magnetic_order": "antiferromagnetic", "kind_of_order_is_decided_in_this_method": true, "net_moment_μB_per_formula_unit": 0.0, "site_moments_μB": {"V": [0.81, -0.81]}, "list_of_orders": [{"order": "the ground state's order (spins opposed in half of the V–V pairs at 4.55 Å and half at 5.49 Å)", "energy_meV_per_magnetic_atom": -2.2}, {"order": "parallel spins", "energy_meV_per_magnetic_atom": 0}, {"order": "spins opposed in none of the V–V pairs at 4.55 Å and half at 5.49 Å", "energy_meV_per_magnetic_atom": 0.1}, {"order": "spins opposed in none of the V–V pairs at 4.55 Å and all at 5.49 Å", "energy_meV_per_magnetic_atom": 0.3}, {"order": "spins opposed in all of the V–V pairs at 4.55 Å and half at 5.49 Å", "energy_meV_per_magnetic_atom": 0.8}]}, "structure": {"cell": {"a": 4.549, "c": 8.903}, "sites": [["Ti", "4e", 0, 0, 0.3308], ["V", "2a", 0, 0, 0], ["O", "4f", 0.2969, 0.2969, 0], ["O", "8j", 0.3043, 0.3043, 0.3332]], "relaxed_in": "r²SCAN+U (U = 1.4 eV on Ti and 1 eV on V)", "starting_structure": "a calculated one from the Alexandria database"}, "ground_state": {"method": "r²SCAN+U", "program": "dft", "energy_above_hull_meV_per_atom": 19}, "notes_on_the_results": {"notes": ["By their coarse meshes of k-points, the list's energies can be several meV off.", "Spins are opposed in half of the V–V pairs at 4.55 Å and in half at 5.49 Å. The spins form (100) layers 2.3 Å apart, two up and two down.", "This is the lowest state found from six collinear starts. The list's distances and energies, per V, are from rougher runs with fewer k-points, on the structure relaxed from parallel spins. With the full k-points, and relaxed only where that promised a gain, this state lies 2.2 meV per V below parallel spins. The list leaves out the state without moments, which lies at +740.", "The electrons with a U may settle in several states, and this is the lowest that a search found in this cell."]}}